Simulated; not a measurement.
{"formula": "BaSb2O6", "space_group": "P-31m", "property": "point defect", "of": {"defect": "F on O's site"}, "method": {"name": "r²SCAN supercell at one k-point, searched from several starting structures in PBEsol, corrected for its size, and set against HSE06's band edges", "program": "VASP 6.6.1, with our DFT code for the band edges and the permittivity, and pydefect 0.10.1 for the correction", "known_error": "Twenty donors' levels were 0.15 eV from measured ones on average, but the seven deeper than 0.1 eV were 0.4 off and the worst 1.4; formation energies were 0.5 eV off for Schottky and Frenkel pairs, nearly all in halides, and a like calculation of neutral oxygen vacancies was 0.8 eV off."}, "notes": ["Charges from +1 to −1 were calculated, in a supercell of 72 atoms whose images lie 10.6 Å apart. There, at one mean-value k-point, away from Γ, VASP relaxed ten defect structures with PBEsol, and then, with r²SCAN, the best at each charge that the defect held. A relaxation stops, often at its first step in the second functional, once it is predicted to gain under 4 meV more in the first or 8 meV in the second, and that gain is counted. One that runs out of steps may have up to 50 meV left. The size correction (after Kumagai and Oba) uses a static permittivity of 7.7 to 10.1 by axis.", "The remaining notes are on the crystal's structure and ground state.", "The gap in r²SCAN is typically 20 to 30% too narrow, by our tests."], "caution": "Some of these results are doubtful; see the notes after them.", "values": {"host_band_gap_eV": 4.83, "stable_charges": null, "transition_levels": [{"charges": "+1/0", "above_valence_band_eV": null, "below_conduction_band_eV": null}, {"charges": "0/-1", "above_valence_band_eV": null, "below_conduction_band_eV": null}], "formation_energy_with_fermi_level_at_valence_band_top_eV": {"+1": -2.4, "0": null, "-1": 5.92}, "formation_energy_with_fermi_level_in_mid_gap_eV": 0.01, "growth_for_these_energies": {"favours_the_defect": "most", "chemical_potentials_from_elements_at_0_K_eV": {"F": -3.02, "O": -1.58}, "in_equilibrium_with": ["solid BaF₂ from the Materials Project", "solid SbO₂ from the Materials Project"]}, "unpaired_electrons": {"+1": 0, "0": 1, "-1": 0}}, "structure": {"cell": {"a": 5.323, "c": 5.808}, "sites": [["Ba", "1a", 0, 0, 0], ["Sb", "2d", "1/3", "2/3", 0.5], ["O", "6k", 0.3851, 0, 0.6928]], "relaxed_in": "r²SCAN", "starting_structure": "a measured one from the Crystallography Open Database"}, "ground_state": {"method": "r²SCAN", "program": "our DFT code", "energy_above_hull_meV_per_atom": 0, "magnetic_order": "none"}, "notes_on_the_results": {"notes": ["Aligned by the mean electrostatic potential, HSE06's valence-band top lies 0.80 eV below r²SCAN's, and its conduction-band bottom 0.31 eV above r²SCAN's, whose gap is 3.72 eV with the supercell's settings. These values leave out spin–orbit coupling, which hardly changes the ground state's gap. Unless it is said below, a deep level stays put while those edges move, so its depth changes by that edge's shift.", "The charges' crossing (+1/−1) lies 4.16 eV above the valence-band top.", "At a charge of +1, it has 2 Sb at 2.16 Å, 1 O at 2.50 Å and 1 Ba at 2.80 Å, where O had 2 Sb at 2.00 Å, 1 O at 2.55 Å and 1 Ba at 2.72 Å. At a charge of −1, it has 1 Sb at 2.00 Å and 1 Ba at 2.59 Å, where O had 2 Sb at 2.00 Å and 1 Ba at 2.72 Å (of which 1 Sb is now 2.76 Å away), and lies 0.9 Å off the site. At a charge of 0 the defect has the localised electron. 34% of its orbital is on one Sb, with 51% in all on four O nearby. The Sb's 5 bonds to O, of 1.97 Å, lengthen by between 0.02 and 0.11 Å, and its bond to F, of 2.17 Å, lengthens by 0.40 Å.", "The following capture's numbers are only for information, and aren't settled, since the energy of one of its two charges isn't. At a charge of 0 the defect can capture a hole from the valence-band top, which frees 3.52 eV. The atoms then move, by 4.7 amu^½ Å in mass-weighted distance, and give 1.70 eV to phonons, so the emission peaks at 1.83 eV. Of that relaxation, 0.37 eV is the correction for the cell's size, mostly for the ions' polarisation beyond it. The motion and its forces are only those within the cell. By the forces that set off that motion, the phonons' mean energy is 55 meV, and so the Huang–Rhys factor is 31. That makes the band 0.72 eV wide at half its height in the cold, and 0.81 eV at 300 K. The two states' parabolas cross 0.49 eV up, which is the classical barrier to capture without light. Any error in HSE06's gap passes into these energies.", "At a charge of 0 the electron is loosely trapped. In our tests such ones came out up to 1.1 eV deeper than in HSE06, so that charge's energy and levels aren't settled.", "These numbers aren't settled, and are only for information. The charges that came out stable are +1, 0 and −1. With the Fermi level at the valence-band top, the formation energy came out at 1.12 eV at a charge of 0. A localised carrier's energy is from an orbital of the distorted cell without it, and moves with its band edge from r²SCAN to HSE06. Counted from the valence-band top, the runs put the level (+1/0) at 3.52 eV and the level (0/−1) at 4.80 eV.", "F₂ and O₂ are taken as no richer than at 1000 K and 1 bar, and all else is at 0 K. With the Fermi level less than 2.40 eV above the valence-band top its energy is below zero, so it would form until it had pushed the Fermi level back.", "Only the nearest neighbours are listed, so longer bonds may be left out. HSE06 often makes so wide a gap too narrow, by a few tenths of an eV or, in the widest, by over 2 eV, so levels may lie further from one edge or both than is given, and one just inside the true gap may be missed. The edges' error also passes into the formation energies of charged states, and of those with a shallow or localised carrier.", "The remaining notes are on the crystal's structure and ground state.", "Learned potentials relaxed some other structures of this formula and put them higher, and DFT didn't calculate them, so one may still be lower."]}, "run_times": {"this_property": ["Our DFT code, r²SCAN single point (9 atoms, 81 k-points): 6 s on 4 vCPUs (AMD EPYC).", "Our DFT code, HSE06 single point with band energies (9 atoms, 4×4×4 k-mesh, bands at 2 k-points): 26 s on 16 vCPUs (AMD EPYC).", "Our DFT code, r²SCAN single point with band energies (9 atoms, 180 k-points, bands at 4 k-points): 10 s on 4 vCPUs (AMD EPYC).", "Our DFT code, r²SCAN DFPT Γ-point phonons, permittivity and Born charges with their ground state (9 atoms, 81 k-points, further k-points of its own for the field's response): 18 s on 16 vCPUs (AMD EPYC).", "pydefect, finite-size charge corrections, 12 runs: 2 to 4 s each on 4 vCPUs (AMD EPYC), summing to 38 s.", "Its runs, timed or not, include those on the perfect crystal, and any on an element, but not those behind its hull of competing phases."]}}